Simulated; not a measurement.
{"formula": "OsB2", "space_group": "Pmmn", "property": "Seebeck coefficient against doping and temperature", "of": {"carriers": "holes"}, "method": {"name": "Boltzmann equation at a constant relaxation time, on HSE06's bands with spin–orbit coupling, as our own script fitted them to its levels and r²SCAN's", "program": "Our DFT code and BoltzTraP2 26.3.1", "known_error": "In our tests on five undoped semimetals at 300 K, it had the wrong sign in two, and missed the measured coefficients by 8 to 79 μV/K, while it gave another, Fe₂VAl, a false gap of about 1 eV. In later tests with our DFT code on ScAs and WSi₂, whose bands overlap by over 1 eV, it had the right signs, and missed their small coefficients by up to 7 μV/K. Our only test on a doped crystal whose bands overlap by over 0.1 eV in r²SCAN was Cu₃SbSe₄, which is really a semiconductor, and there it missed measured coefficients by up to 370 μV/K."}, "notes": ["Each mass is that of one parabolic band with as many holes and the same conductivity or Seebeck coefficient. Those are of the holes alone, and count the undoped crystal's own among them.", "The values without an axis are for grains of all orientations side by side.", "While one sign of carrier conducts, the coefficient depends on how the relaxation time changes with energy, and not on its length. The second set of values has scattering in proportion to the density of states, which in doped crystals missed measurements by more, nearly always falling short, and sometimes had the wrong sign. Among undoped semimetals it had the measured sign in CoSi, NbP, NbAs, TaAs and ScAs, but on r²SCAN's bands not in Fe₂VAl.", "Doping only moves the Fermi level in the static crystal's bands, which is crude at 10²¹ per cm³. Phonon drag and polarons are left out, and whether the crystal can be so doped or so heated isn't calculated."], "caution": "Some of these results are doubtful; see the notes after them.", "values": {"net_doping_per_cm3": [1e+18, 1e+19, 1e+20, 1e+21], "seebeck_coefficient_microvolt_per_K": {"300 K": [0, 0, 0, 1], "600 K": [0, 0, 0, 2], "900 K": [-1, -1, 0, 1]}, "seebeck_coefficient_with_scattering_by_density_of_states_microvolt_per_K": {"300 K": [7, 7, 7, 7], "600 K": [12, 12, 12, 12], "900 K": [16, 16, 16, 15]}, "seebeck_coefficient_by_axis_microvolt_per_K": {"a": {"300 K": [3, 3, 3, 4], "600 K": [3, 3, 4, 7], "900 K": [3, 3, 4, 8]}, "b": {"300 K": [3, 3, 2, 2], "600 K": [5, 5, 4, 4], "900 K": [6, 6, 6, 5]}, "c": {"300 K": [-4, -4, -5, -2], "600 K": [-8, -8, -8, -5], "900 K": [-12, -12, -12, -9]}}, "conductivity_over_relaxation_time_1e18_per_ohm_m_s": {"300 K": [400, 400, 400, 400], "600 K": [400, 400, 400, 400], "900 K": [410, 410, 410, 410]}, "conductivity_over_relaxation_time_by_axis_1e18_per_ohm_m_s": {"a": {"300 K": [270, 270, 270, 280], "600 K": [280, 280, 280, 280], "900 K": [280, 280, 280, 290]}, "b": {"300 K": [540, 540, 540, 550], "600 K": [540, 540, 540, 550], "900 K": [540, 540, 540, 550]}, "c": {"300 K": [390, 390, 390, 380], "600 K": [390, 390, 390, 380], "900 K": [400, 400, 390, 380]}}, "undoped_seebeck_coefficient_microvolt_per_K": {"300 K": 0, "600 K": 0, "900 K": -1}, "undoped_seebeck_coefficient_with_scattering_by_density_of_states_microvolt_per_K": {"300 K": 7, "600 K": 12, "900 K": 16}, "undoped_seebeck_coefficient_by_axis_microvolt_per_K": {"a": {"300 K": 3, "600 K": 3, "900 K": 3}, "b": {"300 K": 3, "600 K": 5, "900 K": 6}, "c": {"300 K": -4, "600 K": -8, "900 K": -12}}, "undoped_conductivity_over_relaxation_time_1e18_per_ohm_m_s": {"300 K": 400, "600 K": 400, "900 K": 410}, "undoped_conductivity_over_relaxation_time_by_axis_1e18_per_ohm_m_s": {"a": {"300 K": 270, "600 K": 280, "900 K": 280}, "b": {"300 K": 540, "600 K": 540, "900 K": 540}, "c": {"300 K": 390, "600 K": 390, "900 K": 400}}, "undoped_carriers_of_each_sign_per_cm3": {"300 K": 4.1e+21, "600 K": 4.1e+21, "900 K": 4.2e+21}, "fermi_level_below_the_valence_band_top_eV": {"300 K": [1.49, 1.49, 1.49, 1.55], "600 K": [1.49, 1.49, 1.5, 1.55], "900 K": [1.49, 1.49, 1.5, 1.56]}, "conductivity_mass_in_electron_masses": {"300 K": [0.51, 0.51, 0.51, 0.52], "600 K": [0.51, 0.51, 0.51, 0.52], "900 K": [0.51, 0.51, 0.51, 0.52]}, "seebeck_mass_in_electron_masses": {"300 K": [0.71, 0.71, 0.71, 0.71], "600 K": [0.65, 0.66, 0.66, 0.69], "900 K": [0.63, 0.63, 0.63, 0.66]}, "highest_power_factor_over_relaxation_time_1e10_W_per_m_K2_s": {"300 K": 0.054, "600 K": 0.097, "900 K": 0.074}, "doping_at_that_power_factor_per_cm3": {"300 K": 1e+21, "600 K": 1e+21, "900 K": 1e+21}, "seebeck_coefficient_at_that_power_factor_microvolt_per_K": {"300 K": 1, "600 K": 2, "900 K": 1}, "overlap_of_these_bands_eV": 2.8}, "structure": {"origin_choice": 2, "cell": {"a": 2.876, "b": 4.683, "c": 4.075}, "sites": [["Os", "2a", 0.25, 0.25, 0.1561], ["B", "4e", 0.25, 0.0557, 0.6388]], "relaxed_in": "r²SCAN", "starting_structure": "a measured one from the Crystallography Open Database"}, "ground_state": {"method": "r²SCAN", "program": "our DFT code", "energy_above_hull_meV_per_atom": 0, "magnetic_order": "none"}, "notes_on_the_results": {"notes": ["The bands are r²SCAN's, corrected by a fit to HSE06's own levels at 121 k-points. Near the edges the fit misses a point that is left out of it by about 20 meV, on average.", "The bands have an overlap of 2.80 eV, against an overlap of 2.44 eV in r²SCAN with spin–orbit coupling. A narrow gap or an overlap can change much with the method, and these results with it.", "Within 0.3 eV of their top, the valence bands have maxima at a point near k = (0.42, 0, 0) (2 valleys). Here k is in the reciprocal axes of the conventional cell. Near the valence band's top the fit misses one of HSE06's own levels by 68 meV, so a valley there may be only the fit's, and the holes' masses and coefficients may be well off. Valleys with a barrier of under 15 meV between them count as one.", "BoltzTraP2 interpolated the bands from 632 k-points that symmetry leaves distinct, and misses further points in and around the overlap by about 8 meV.", "If the real crystal has a gap, even HSE06 may leave it too narrow or closed, since the structure was relaxed without one, which can move the bonds that set it.", "The undoped crystal's own electrons and holes change the coefficient by 10 μV/K or more up to 10²¹ per cm³ at 300 K, up to 10²¹ at 600 K and up to 10²¹ at 900 K, and the second set's often at heavier doping and lower temperature too. Those values, of which some even have their sign reversed, hang on the overlap, and on giving electrons and holes the same relaxation time.", "The undoped values hang on the overlap, and the coefficient above all on the assumption that electrons and holes have the same relaxation time. At 900 K the two sets disagree even in its sign, so the bands alone don't settle it.", "The highest power factor is sought among the dopings of 10¹⁷ to 10²¹ per cm³ that give the coefficient the carriers' own sign, and leave the Fermi level within 0.5 eV of the overlap. At 300, 600 and 900 K it is still rising at one of those limits. At 300, 600 and 900 K its coefficient is under 100 μV/K in size, so the carriers' own conduction of heat would leave a poor thermoelectric.", "The remaining notes are on the crystal's structure and ground state.", "Only estimates put some other structures of this formula higher, so one may still be lower. They rest partly on a stored DFT result in VASP's r²SCAN, shifted by a fit to the scale of our DFT code's r²SCAN, and partly on a structure that a learned potential relaxed, and DFT didn't."]}, "run_times": {"this_property": ["Our DFT code, r²SCAN+SOC single point with band energies, 7 runs (6 atoms, 840 k-points): from 8 s (bands at 147 k-points) to 28 s (bands at 146 k-points) on 16 vCPUs (Intel Xeon), summing to 1.7 min.", "Gaussian-process model of a hybrid's correction to the bands, 5 runs: 1 to 2 s each on 4 vCPUs (AMD EPYC), summing to 6 s.", "Our DFT code, HSE06+SOC single point with band energies, 4 runs (6 atoms, 175 k-points, light settings): from 19 s (bands at 20 k-points) to 47 s (bands at 25 k-points) on 16 vCPUs, summing to 2.4 min.", "BoltzTraP2, band interpolation and Boltzmann transport (6 atoms, 6 bands, 632 irreducible k-points): 11 s on 4 vCPUs (AMD EPYC).", "BoltzTraP2, band interpolation and search for valleys (6 atoms, 6 bands, 632 irreducible k-points): 7 s on 4 vCPUs (AMD EPYC).", "Together these used 68 vCPU-minutes."]}}